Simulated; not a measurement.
{"formula": "GeSb2Te4", "space_group": "R3m", "property": "Pockels effect", "method": {"name": "r²SCAN perturbation theory for χ⁽²⁾, the Raman tensors and the Born charges, and r²SCAN+rVV10 finite displacements for the vibrations at Γ, in a clamped cell at 0 K and at low optical frequency", "program": "The DFT code, with our own scripts for combining those by Veithen, Gonze and Ghosez's formula", "known_error": "The error of these figures isn't known, since our tests against measurement counted no such run."}, "notes": ["The remaining notes are on the crystal's structure and ground state.", "Without spin–orbit coupling, a narrow gap in r²SCAN+rVV10 of a compound of Sb, Te, Hg or Tl can be too wide as well as too narrow.", "With spin–orbit coupling a gap in r²SCAN+rVV10 is usually too narrow, so it needn't be nearer the real one than the gap without."], "caution": "Some of these results are doubtful; see the notes after them.", "values": {"largest_r_pm_per_V": null, "largest_n3r_pm_per_V": null, "largest_n3r_over_the_permittivity_along_the_field_pm_per_V": null}, "structure": {"cell": {"a": 4.223, "c": 42.779}, "sites": [["Ge", "3a", 0, 0, 0], ["Sb", "3a", 0, 0, 0.2422], ["Sb", "3a", 0, 0, 0.4816], ["Te", "3a", 0, 0, 0.1081], ["Te", "3a", 0, 0, 0.3663], ["Te", "3a", 0, 0, 0.6164], ["Te", "3a", 0, 0, 0.8624]], "relaxed_in": "r²SCAN+rVV10", "starting_structure": "a calculated one from the Materials Project"}, "ground_state": {"method": "r²SCAN+rVV10", "program": "dft", "energy_above_hull_meV_per_atom": 17, "magnetic_order": "none"}, "notes_on_the_results": {"notes": ["This run failed a check, so its figures are only in these notes, as calculated, and aren't given as values. In r²SCAN+rVV10 the gap is only 0.27 eV, under our limit of 0.3 eV, below which a response of third order may be far off. In r²SCAN+rVV10 the least direct gap is only 0.32 eV, under our limit of 0.7 eV, below which a response of third order depends strongly on the gap, and may not be converged.", "The electrons' response keeps r²SCAN's own gap, which is about 0.5 eV on its k-mesh, though a mesh can miss the band edges. The cell is clamped, as above its acoustic resonances, so the part that a piezoelectric strain adds is left out.", "r in pm/V, with its electrons' and its ions' parts in brackets, and x along a and z along c: r₃₃ = +25.8 (+20.8, +4.92), r₅₁ = +9.23 (+12.9, −3.63), r₁₃ = +7.00 (+6.53, +0.46), r₂₂ = +2.10 (+6.82, −4.72), and symmetry gives the rest.", "The largest coefficient for any polarisation of the light and direction of the field is 25.8 pm/V, for light polarised along c and a field along c. The clamped permittivity along that field is 27.7.", "Of that coefficient, taken as positive, the electrons give +20.8 pm/V and the ions +4.92. The ions' largest parts come from the vibrations at 53 cm⁻¹ (+1.88 pm/V, with its kinetic energy 65% on Te, 23% on Ge and 12% on Sb), 162 cm⁻¹ (+1.74 pm/V, with 56% on Sb and 40% on Te) and 116 cm⁻¹ (+0.97 pm/V, with 99% on Te).", "The electrons' refractive index n at low frequency is 6.876 for light polarised across c and 4.901 along it. A field E changes the refractive index n by −n³rE/2.", "The product n³r reaches 3563 pm/V, for light polarised at θ = 56° from z and φ = −30° from x, and a field at θ = 38° from z and φ = −30° from x. There n is 6.029 and r is 16.3 pm/V, of which the electrons give +18.9 pm/V and the ions −2.60. The ions' largest parts come from the vibrations at 36 cm⁻¹ (−3.70 pm/V, with its kinetic energy 54% on Te, 26% on Ge and 20% on Sb) and 85 cm⁻¹ (−2.08 pm/V, with 50% on Sb and 47% on Te).", "The ratio of n³r to the clamped permittivity along the field reaches 110 pm/V, for light polarised at θ = 30° from z and φ = −30° from x, and a field at θ = 3° from z and φ = −30° from x. There n is 5.234, the clamped permittivity is 27.9, and r is 21.5 pm/V, of which the electrons give +17.9 pm/V and the ions +3.60. The ions' largest parts come from the vibrations at 162 cm⁻¹ (+1.50 pm/V, with its kinetic energy 56% on Sb and 40% on Te) and 53 cm⁻¹ (+1.39 pm/V, with 65% on Te, 23% on Ge and 12% on Sb).", "Spin–orbit coupling, which this response leaves out, closes the crystal's calculated gap, and if it closes the real one these values don't hold.", "The remaining notes are on the crystal's structure and ground state.", "The crystal's relaxation moved far from the starting structure.", "Another structure of this formula, one from Alexandria in space group R-3m, lies 9 meV per atom below the crystal."]}, "run_times": {"this_property": ["r²SCAN DFPT Raman tensors and χ⁽²⁾ with their ground state (7 atoms, 49 k-points, 2,646-point k-mesh for the density and further k-points of its own for the field's response): 39 min on 16 vCPUs (AMD EPYC).", "r²SCAN+rVV10 finite-difference Γ-point phonons with their ground state (7 atoms, 196 k-points): 57 s on 16 vCPUs (AMD EPYC).", "r²SCAN DFPT permittivity and Born charges with their ground state (7 atoms, 196 k-points, 3,136-point k-mesh for the density and further k-points of its own for the field's response): 3.6 min on 16 vCPUs (AMD EPYC).", "Together these used 12 vCPU-hours."]}}